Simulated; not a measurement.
{"series": "The ions of MoO2(Me-amd)ₙ, in the gas", "what_changes": "the number of Me-amd ligands, n", "about": "These values are gathered from the members' own records, and the series may have further members that aren't given here. A pair of members is compared in the methods that have both. The methods disagree on it if two put it in opposite orders, each by more than any stated margin, and it's otherwise too close to tell if one is within that margin. Signs are counted likewise. A percentage is null where the mean size is within the margin. Agreement between methods doesn't show that they're right.", "quantities": [{"quantity": "the vertical ionisation energy, in eV", "methods_and_checks": ["Single points in PySCF, in a triple-zeta basis with diffuse functions (quadruple zeta for CCSD(T)), on ωB97X-D3(BJ) structures, with a shared spin–orbit shift and, unless the value is vertical, zero-point energy. A member may never have been made. The check that follows covers only the members that are marked as within it. On 24 measured vertical ionisation energies of transition metals' compounds (d⁰ and d¹⁰ halides and oxides, metallocenes and two carbonyls), ωB97M-V is off by a mean of 0.22 eV (2.3%), which passes the limit of 5% that was set beforehand, as do its trends."], "members": [{"member": "MoO2", "note": "In the reference determinant of B2GP-PLYP-D3(BJ), MoO2⁺ at the neutral's structure is a mixture of spins (⟨S²⟩ is 1.34, against 0.75 for a pure doublet), which makes B2GP-PLYP-D3(BJ) less sure.", "ωB97M-V": 8.78, "PBE0-D3(BJ)": 8.85, "r²SCAN-D4": 8.77, "B2GP-PLYP-D3(BJ)": 9.39, "CCSD(T)": 8.55}, {"member": "MoO2(Me-amd)", "ωB97M-V": 7.78, "PBE0-D3(BJ)": 7.66, "r²SCAN-D4": 7.44, "B2GP-PLYP-D3(BJ)": 7.27}, {"member": "MoO2(Me-amd)2", "ωB97M-V": 7.77, "PBE0-D3(BJ)": 7.51, "r²SCAN-D4": 7.27, "B2GP-PLYP-D3(BJ)": 7.77}], "agreement": {"margin": 0.05, "all methods": {"on_each_member's_sign": {"agree": 3, "disagree": 0}, "on_each_pair's_order": {"agree": 2, "disagree": 1}}, "PBE0-D3(BJ) against ωB97M-V": {"on_each_member's_sign": {"agree": 3, "disagree": 0}, "on_each_pair's_order": {"agree": 2, "disagree": 0, "too_close_to_tell": 1}, "mean_difference": -0.103, "mean_absolute_difference_as_percent_of_the_mean_size": 1.8, "mean_absolute_difference_in_changes_between_members_as_percent_of_their_mean_size": 32.7}, "r²SCAN-D4 against ωB97M-V": {"on_each_member's_sign": {"agree": 3, "disagree": 0}, "on_each_pair's_order": {"agree": 2, "disagree": 0, "too_close_to_tell": 1}, "mean_difference": -0.283, "mean_absolute_difference_as_percent_of_the_mean_size": 3.5, "mean_absolute_difference_in_changes_between_members_as_percent_of_their_mean_size": 48.5}, "B2GP-PLYP-D3(BJ) against ωB97M-V": {"on_each_member's_sign": {"agree": 3, "disagree": 0}, "on_each_pair's_order": {"agree": 2, "disagree": 0, "too_close_to_tell": 1}, "mean_difference": 0.0333, "mean_absolute_difference_as_percent_of_the_mean_size": 4.6, "mean_absolute_difference_in_changes_between_members_as_percent_of_their_mean_size": 110.9}}}, {"quantity": "the adiabatic ionisation energy, in eV", "methods_and_checks": ["Single points in PySCF, in a triple-zeta basis with diffuse functions (quadruple zeta for CCSD(T)), on ωB97X-D3(BJ) structures, with a shared spin–orbit shift and, unless the value is vertical, zero-point energy. A member may never have been made. Each ion has the lowest form that any start reached. Other isomers weren't searched for, and may lie lower. The check that follows covers only the members that are marked as within it. On 23 measured adiabatic ionisation energies of transition metals' compounds (small oxides, carbonyls, Cp compounds and three monofluorides), ωB97M-V is off by a mean of 0.22 eV (2.9%), which passes the limit of 5% that was set beforehand, as do its trends."], "members": [{"member": "MoO2", "note": "It's within the check. In the reference determinant of B2GP-PLYP-D3(BJ), MoO2⁺ is a mixture of spins (⟨S²⟩ is 0.91, against 0.75 for a pure doublet), which makes B2GP-PLYP-D3(BJ) less sure.", "ωB97M-V": 8.63, "PBE0-D3(BJ)": 8.69, "r²SCAN-D4": 8.65, "B2GP-PLYP-D3(BJ)": 8.6, "CCSD(T)": 8.46}, {"member": "MoO2(Me-amd)", "ωB97M-V": 7.39, "PBE0-D3(BJ)": 7.26, "r²SCAN-D4": 7.12, "B2GP-PLYP-D3(BJ)": 7.03}, {"member": "MoO2(Me-amd)2", "ωB97M-V": 7.39, "PBE0-D3(BJ)": 7.23, "r²SCAN-D4": 7.16, "B2GP-PLYP-D3(BJ)": 7.41}], "agreement": {"margin": 0.05, "all methods": {"on_each_member's_sign": {"agree": 3, "disagree": 0}, "on_each_pair's_order": {"agree": 2, "disagree": 0, "too_close_to_tell": 1}}, "PBE0-D3(BJ) against ωB97M-V": {"on_each_member's_sign": {"agree": 3, "disagree": 0}, "on_each_pair's_order": {"agree": 2, "disagree": 0, "too_close_to_tell": 1}, "mean_difference": -0.0767, "mean_absolute_difference_as_percent_of_the_mean_size": 1.5, "mean_absolute_difference_in_changes_between_members_as_percent_of_their_mean_size": 17.7}, "r²SCAN-D4 against ωB97M-V": {"on_each_member's_sign": {"agree": 3, "disagree": 0}, "on_each_pair's_order": {"agree": 2, "disagree": 0, "too_close_to_tell": 1}, "mean_difference": -0.16, "mean_absolute_difference_as_percent_of_the_mean_size": 2.2, "mean_absolute_difference_in_changes_between_members_as_percent_of_their_mean_size": 23.4}, "B2GP-PLYP-D3(BJ) against ωB97M-V": {"on_each_member's_sign": {"agree": 3, "disagree": 0}, "on_each_pair's_order": {"agree": 2, "disagree": 0, "too_close_to_tell": 1}, "mean_difference": -0.123, "mean_absolute_difference_as_percent_of_the_mean_size": 1.8, "mean_absolute_difference_in_changes_between_members_as_percent_of_their_mean_size": 30.6}}}, {"quantity": "the adiabatic electron affinity, in eV", "methods_and_checks": ["Single points in PySCF, in a triple-zeta basis with diffuse functions (quadruple zeta for CCSD(T)), on ωB97X-D3(BJ) structures, with a shared spin–orbit shift and, unless the value is vertical, zero-point energy. A member may never have been made. Each ion has the lowest form that any start reached. Other isomers weren't searched for, and may lie lower. The check that follows covers only the members that are marked as within it. On 36 measured adiabatic electron affinities of transition metals' compounds (mostly oxides and carbonyls, with only two halides), ωB97M-V is off by a mean of 0.20 eV (9.8%), which passes the limit of 12% that was set beforehand, as do its trends."], "members": [{"member": "MoO2", "note": "It's within the check.", "ωB97M-V": 2.09, "PBE0-D3(BJ)": 2.06, "r²SCAN-D4": 1.97, "B2GP-PLYP-D3(BJ)": 1.87, "CCSD(T)": 2.07}, {"member": "MoO2(Me-amd)", "ωB97M-V": 1.11, "PBE0-D3(BJ)": 0.96, "r²SCAN-D4": 0.97, "B2GP-PLYP-D3(BJ)": 0.97}, {"member": "MoO2(Me-amd)2", "note": "MoO2(Me-amd)2⁻ has 1 stretched or broken Mo–N bond (4.29 Å). So this value isn't comparable with an intact ion's.", "ωB97M-V": 0.96, "PBE0-D3(BJ)": 0.87, "r²SCAN-D4": 0.74, "B2GP-PLYP-D3(BJ)": 0.59}], "agreement": {"margin": 0.05, "all methods": {"on_each_member's_sign": {"agree": 3, "disagree": 0}, "on_each_pair's_order": {"agree": 3, "disagree": 0}}, "PBE0-D3(BJ) against ωB97M-V": {"on_each_member's_sign": {"agree": 3, "disagree": 0}, "on_each_pair's_order": {"agree": 3, "disagree": 0}, "mean_difference": -0.09, "mean_absolute_difference_as_percent_of_the_mean_size": 6.5, "mean_absolute_difference_in_changes_between_members_as_percent_of_their_mean_size": 10.6}, "r²SCAN-D4 against ωB97M-V": {"on_each_member's_sign": {"agree": 3, "disagree": 0}, "on_each_pair's_order": {"agree": 3, "disagree": 0}, "mean_difference": -0.16, "mean_absolute_difference_as_percent_of_the_mean_size": 11.5, "mean_absolute_difference_in_changes_between_members_as_percent_of_their_mean_size": 8.8}, "B2GP-PLYP-D3(BJ) against ωB97M-V": {"on_each_member's_sign": {"agree": 3, "disagree": 0}, "on_each_pair's_order": {"agree": 3, "disagree": 0}, "mean_difference": -0.243, "mean_absolute_difference_as_percent_of_the_mean_size": 17.5, "mean_absolute_difference_in_changes_between_members_as_percent_of_their_mean_size": 20.4}}}, {"quantity": "the peak of the total cross section for ionisation by electrons, in Å²", "methods_and_checks": ["The binary-encounter-Bethe (BEB) model, on PySCF's Hartree–Fock orbitals with its threshold moved to DFT's ionisation energy, or on G₀W₀'s levels from ωB97X-D3(BJ). Both have core potentials beyond Ne. On 1 measured peak cross section of a transition metal's compound, BEB on Hartree–Fock's levels is off by 0.30 Å² (2.0%), but that is too few to judge."], "members": [{"member": "MoO2", "BEB on Hartree–Fock's levels": 7.2, "BEB on G₀W₀'s levels": 8.56}, {"member": "MoO2(Me-amd)", "BEB on Hartree–Fock's levels": 19.4, "BEB on G₀W₀'s levels": 23.1}, {"member": "MoO2(Me-amd)2", "BEB on Hartree–Fock's levels": 33.6, "BEB on G₀W₀'s levels": 40.0}], "agreement": {"BEB on G₀W₀'s levels against BEB on Hartree–Fock's levels": {"on_each_member's_sign": {"agree": 3, "disagree": 0}, "on_each_pair's_order": {"agree": 3, "disagree": 0}, "mean_difference": 3.82, "mean_absolute_difference_as_percent_of_the_mean_size": 19.0, "mean_absolute_difference_in_changes_between_members_as_percent_of_their_mean_size": 19.1}}}, {"quantity": "the mean static electronic polarisability, in Å³", "methods_and_checks": ["ωB97M-V without its VV10 term, in PySCF, with all electrons in x2c-TZVPPall and diffuse functions. The polarisability is the electronic part alone, from the dipole in small static fields. The check that follows covers only the members that are marked as within it. On 16 measured polarisabilities (of hydrides, halides, three metallocenes and OsO4), ωB97M-V is off by a mean of 0.31 Å³ (3.6%), which passes the limit of 6% that was set beforehand, as do its trends."], "members": [{"member": "MoO2", "ωB97M-V": 7.73}, {"member": "MoO2(Me-amd)", "ωB97M-V": 16.0}, {"member": "MoO2(Me-amd)2", "ωB97M-V": 26.1}]}]}